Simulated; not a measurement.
{"formula": "W", "space_group": "Pm-3n", "property": "barrier to an atom's migration", "of": {"atom": "W", "mechanism": "vacancy", "path": "the easiest"}, "method": {"name": "r²SCAN in a supercell, on paths from nudged elastic bands in the learned potential PET-MAD", "program": "The DFT code, with UPET 0.3.1 and ASE 3.30 for the paths"}, "notes": ["The barrier is the least energy, above the lowest form of one isolated vacancy, at which the hops that were found join into an endless path. The energy to make the vacancy, its binding to other defects, and zero-point motion are left out.", "The supercell has 64 atoms and repeats every 10.1 Å, with the crystal's lattice held. The vacancy is neutral, since the crystal is a metal.", "The potential's own values come from structures that the learned potential PET-MAD relaxed and DFT didn't. The potential was trained on r²SCAN.", "An element's sites are numbered in the order in which the structure lists them.", "Fixed settings of the search for hops, unless a run says otherwise: BFGS relaxes the defect's forms to 0.015 eV/Å or for 150 steps, whichever comes first. A band starts with 5 to 9 images between its ends, and has springs of 1 eV/Å² and the improved tangent. FIRE moves it to 0.3 eV/Å or for 25 steps, and then, with its top image climbing and looser limits for the others, to 0.04 eV/Å or for 80 steps. A band that passes a resting place is split there. A top image that hasn't settled is then moved on its own, by BFGS. A hop is given up if its ends relax to other places, if over 0.12 eV/Å is left on its top image, or if an atom jumps over 2.2 Å between images. In a larger cell BFGS relaxes each form and saddle to 0.01 eV/Å or for 110 steps, with a saddle kept from moving along its band. Any band still running 120 minutes into the search is stopped, and so is any relaxation at 180 minutes.", "Fixed settings of DFT's correction of a hop: it takes up to 10 quasi-Newton steps, which start from the potential's force constants and move no atom over 0.2 Å. They end once the next is predicted to change the energy by under 0.02 eV, or 0.06 after the last that is allowed, and that change is added. A saddle whose first forces reach 0.15 eV/Å (rms) is also tested by a step off it.", "The values leave out spin–orbit coupling.", "The remaining notes are on the crystal's structure and ground state.", "A real form can lie above another if it is made at high pressure or temperature. DFT can also misrank two forms, as r²SCAN puts rutile above anatase, and hcp Co above bcc."], "caution": "Some of these results are doubtful; see the notes after them.", "structure": {"cell": {"a": 5.054}, "sites": [["W", "2a", 0, 0, 0], ["W", "6c", 0.25, 0, 0.5]], "relaxed_in": "r²SCAN", "starting_structure": "a calculated one from the Open Quantum Materials Database"}, "values": {"barrier_eV": 2.37, "path_crosses_the_crystal": "along ⟨100⟩, or along a like direction in a separate row", "hops_calculated_in_DFT": [{"between": "W2 and W2", "length_Å": 2.53, "direction": "along ⟨100⟩", "saddle_above_the_lowest_form_eV": 2.37}, {"between": "W2 and W1", "length_Å": 2.83, "direction": "along ⟨210⟩", "saddle_above_the_lowest_form_eV": 2.8}], "energy_above_the_lowest_form_eV": {"W2": 0.0, "W1": 0.41}, "neighbours_of_the_moving_atom": {"at_the_limiting_saddle": "6 W at 2.59 to 2.87 Å", "nearest_other_atom_there": "W at 3.51 Å", "nearest_W_there_had_they_not_moved": "2.53 to 2.83 Å", "nearest_W_when_it_is_on_its_lattice_site": "6 at 2.53 to 2.83 Å"}, "by_the_learned_potential_alone": {"barrier_without_size_correction_eV": 1.78, "energies_along_the_limiting_hop_without_size_correction_eV": [0.09, 0.52, 1.41, 1.78, 1.33, 0.48, 0.1], "limiting_hop_bows_by_Å": 0.0}}, "ground_state": {"method": "r²SCAN", "program": "dft", "energy_above_hull_meV_per_atom": 111, "magnetic_order": "none"}, "notes_on_the_results": {"notes": ["As the potential relaxes it in this supercell, without DFT, the vacancy is lowest at W1. It is 0.09 eV higher at W2.", "For the other form, DFT's energy is that of a structure which the potential relaxed and DFT didn't, since DFT's forces on it were already small.", "The barrier isn't corrected for the strain between the defect and its periodic copies, which is often worth 0.1 eV. The potential's correction, from a cell of 256 atoms (17.5 Å), wasn't applied, since the potential is too far from r²SCAN here.", "On the potential's vacancy and saddle, r²SCAN found forces of 0.13 eV/Å (rms). Relaxing them in r²SCAN moved atoms by up to 0.04 Å. That took 1 step for the vacancy and 1 step for the saddle.", "Joining hops into one network in all three directions takes 2.80 eV, by a calculation that rests partly on structures which only the potential relaxed.", "The saddle that limits the potential's easiest path in the larger cell lies there at 1.56 eV, against 1.78 eV in the supercell, so the cell's size may matter more than usual.", "In the supercell the potential has 1.78 eV for the saddle that limits its own easiest path, and on the same structures, with no atom moved, a second potential, PET-OMat, has 1.74 eV.", "The search follows a limited number of forms and hops, and can miss a lower path. Of 3 candidate hops, 2 were followed to a saddle.", "The remaining notes are on the crystal's structure and ground state.", "The crystal lies 111 meV per atom above another structure of this formula, a measured one (COD 9006486) in space group Im-3m."]}, "run_times": {"this_property": ["The learned potential PET-MAD, relaxations and nudged elastic bands for a vacancy's hops (63 atoms, at least 2 paths, minima and saddles relaxed again with 255 atoms): 82 s on 16 vCPUs (AMD EPYC).", "The learned potential PET-MAD, finite-difference Hessian to precondition DFT's steps, 4 runs (63 atoms): 35 to 73 s each on 4 vCPUs, summing to 3.8 min.", "r²SCAN single point, 8 runs (63 atoms, 54 k-points): 26 s to 5.0 min each on 16 vCPUs, summing to 21 min.", "Together these used 6.1 vCPU-hours."]}}